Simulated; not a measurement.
{"series": "H on Sb's site in different crystals, at a charge of 0, as a scatterer of heat", "what_changes": "the host, in order of its own conductivity", "about": "These values are gathered from the members' own records, and the series may have further members that aren't given here. A pair of members is compared in the methods that have both. The methods disagree on it if two put it in opposite orders, each by more than any stated margin, and it's otherwise too close to tell if one is within that margin. Signs are counted likewise. A percentage is null where the mean size is within the margin. Agreement between methods doesn't show that they're right.", "quantities": [{"quantity": "the thermal resistivity that 1e20 defects per cm³ add at 300 K, in m K/kW", "methods_and_checks": ["Each value is from VASP's force constants in that method, our T-matrix for one defect, and phono3py's Boltzmann equation, with our own sum over the three lowest branches. HSE06 and PBEsol take part of their force constants from r²SCAN, so the three aren't independent. Scattering by free carriers is left out, and for dopants that give them the measured added resistivity is typically four times r²SCAN's. For other impurities r²SCAN's is typically off by a factor of 1.6, either way. Both missed our pass mark of 1.5. Defects nearly always lower the conductivity, so the tally of signs says little here."]}, {"quantity": "the fall in the conductivity, as a mean over directions, at 300 K with 1e20 defects per cm³, in per cent", "methods_and_checks": ["Each value is from VASP's force constants in that method, our T-matrix for one defect, and phono3py's Boltzmann equation, with our own sum over the three lowest branches. HSE06 and PBEsol take part of their force constants from r²SCAN, so the three aren't independent. Scattering by free carriers is left out, and for dopants that give them the measured added resistivity is typically four times r²SCAN's. For other impurities r²SCAN's is typically off by a factor of 1.6, either way. Both missed our pass mark of 1.5. Defects nearly always lower the conductivity, so the tally of signs says little here."]}, {"quantity": "the guest's mean stiffness against being moved alone, as a change in per cent from that of the atom that it replaces", "methods_and_checks": ["Each value is from VASP's force constants in that method, our T-matrix for one defect, and phono3py's Boltzmann equation, with our own sum over the three lowest branches. HSE06 and PBEsol take part of their force constants from r²SCAN, so the three aren't independent. Scattering by free carriers is left out, and for dopants that give them the measured added resistivity is typically four times r²SCAN's. For other impurities r²SCAN's is typically off by a factor of 1.6, either way. Both missed our pass mark of 1.5."]}]}